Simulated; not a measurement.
{"formula": "Cs3OAt", "space_group": "P6_3/mmc", "property": "spin–orbit splittings at the band edges", "method": {"name": "r²SCAN with spin–orbit coupling", "program": "dft", "known_error": "In our tests on 11 semiconductors with no atom heavier than tellurium, r²SCAN's split-off energies were typically 5% under the measured ones (in Carrier and Wei, arXiv:cond-mat/0403409), while its gaps are usually too narrow, and its spin splittings have had only one test against measurement (Sakano et al., arXiv:1205.3005)."}, "notes": ["The bands, and so the gap, were made self-consistent with spin–orbit coupling, with no atom moved.", "The crystal has an inversion, which with time reversal keeps every level twofold, so no band's spins are split.", "The remaining notes are on the crystal's structure and ground state.", "Rough estimates, from structures that learned potentials relaxed, put some other structures of this formula higher, and DFT didn't calculate them.", "Nearly all the compounds of At from which the hull is built are copies of like elements' compounds, so a missing competing phase is likelier than usual.", "Spin–orbit coupling, left out unless a result names it, is strong in At. In our r²SCAN tests it raised four astatides' formation energies by 0.2 eV per At atom, lowered KAtF₄'s by as much, and narrowed the astatides' gaps by up to 0.9 eV.", "The gap in r²SCAN+rVV10 is typically 20 to 30% too narrow, by our tests."], "structure": {"cell": {"a": 8.099, "c": 7.098}, "sites": [["Cs", "6h", 0.8449, 0.6898, 0.25], ["O", "2a", 0, 0, 0], ["At", "2c", "1/3", "2/3", 0.25]], "relaxed_in": "r²SCAN+rVV10", "starting_structure": "a guess, made by putting other elements into another crystal's structure, with its cell estimated from like compounds, by learned potentials and a fit to DFT's volumes"}, "values": {"r²SCAN_gap_without_the_coupling_eV": 1.92, "r²SCAN_gap_with_the_coupling_eV": 1.91, "valence_top_at": "Γ", "conduction_bottom_at": "Γ", "valence_spin_splitting_meV": 0, "valence_spin_splitting_coefficient_α_eV_Å": 0, "conduction_spin_splitting_meV": 0, "conduction_spin_splitting_coefficient_α_eV_Å": 0}, "ground_state": {"method": "r²SCAN+rVV10", "program": "dft", "energy_above_hull_meV_per_atom": 0, "magnetic_order": "none"}, "notes_on_the_results": {"notes": ["Without the coupling, neither edge is a threefold level that lies clear of the other bands, so no split-off energy is given."]}, "run_times": {"this_property": ["r²SCAN single point, 2 runs (10 atoms): 13 s (36 k-points) and 20 s (150 k-points) on 4 vCPUs (Intel Xeon).", "r²SCAN single point with band energies, 2 runs (10 atoms, 36 k-points): 18 s (bands at 4 k-points) and 28 s (bands at 40 k-points) on 4 vCPUs (Intel Xeon).", "r²SCAN+SOC single point with band energies (10 atoms, 36 k-points, with a search for the band edges over many further k-points): 2.3 min on 16 vCPUs (Intel Xeon).", "Together these used 42 vCPU-minutes."]}}